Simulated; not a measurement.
{"formula": "Sr3CaAu4", "space_group": "Im-3m", "property": "electric field gradients and quadrupole couplings", "method": {"name": "r²SCAN", "program": "dft", "known_error": "These runs use's own PAW data, which differ from the ground state's."}, "notes": ["The gradients are for atoms at rest. Vzz is the tensor's principal value of largest size. A coupling is the size of eQVzz/h, for the isotope's tabulated quadrupole moment Q (Stone, IAEA, INDC(NDS)-0833, 2021).", "Spin–orbit coupling is left out, which can move the gradients at and beside Au. In our tests it moved some heavy elements' by next to nothing, and Bi's in Bi₂Se₃ by over half."], "caution": "Some of these results are doubtful; see the notes after them.", "structure": {"cell": {"a": 7.521}, "sites": [["Sr", "6b", 0, 0.5, 0.5], ["Ca", "2a", 0, 0, 0], ["Au", "8c", 0.25, 0.25, 0.25]], "relaxed_in": "r²SCAN", "starting_structure": "a calculated one from the Alexandria database"}, "values": {"sites": {"Sr": {"Vzz_1e21_V_per_m2": -1.42, "asymmetry": 0.0, "isotope": "87Sr", "quadrupole_coupling_size_MHz": 10.5, "highest_NQR_line_MHz": 1.74}, "Ca": {"Vzz_1e21_V_per_m2": 0.0}, "Au": {"Vzz_1e21_V_per_m2": -6.86, "asymmetry": 0.0, "Vzz_axis": "along ⟨111⟩ (towards a neighbouring Ca)", "isotope": "197Au", "quadrupole_coupling_size_MHz": 90.8, "highest_NQR_line_MHz": 45.4}}}, "ground_state": {"method": "r²SCAN", "program": "dft", "energy_above_hull_meV_per_atom": 66, "magnetic_order": "none"}, "notes_on_the_results": {"notes": ["Among the atoms of Au, Vzz lies along 4 different directions.", "By Löwdin's projections in the DFT code, Au's d orbitals hold 9.71 electrons, and dxy + dx²−y² − (dxz + dyz)/2 − dz² is −0.01, with z along the axis of Vzz. These counts move charge from anions to cations, so they compare only between sites with like neighbours, and to about 0.03 electron. A positive imbalance makes Vzz more positive, but uneven p orbitals, which aren't counted, often outweigh it.", "The gradient at Au is less sure than the known error says. Those of linear gold(I) were 11 to 38% too small, and those of square-planar gold(III) up to 1.9 mm/s off, most of all where the measured one is near zero.", "At Sr, a coarser mesh of k-points may change the gradient by up to a quarter, or by 0.04 × 10²¹ V/m² where it is small."]}, "run_times": {"this_property": ["r²SCAN single point with electric field gradients (8 atoms, 13×13×13 k-mesh): 70 s on 4 vCPUs (Intel Xeon).", "r²SCAN single point with electric field gradients on a coarser k-mesh as a check (8 atoms, 10×10×10 k-mesh): 12 s on 4 vCPUs (AMD EPYC).", "r²SCAN single point (8 atoms, 8×8×8 k-mesh): 15 s on 4 vCPUs (AMD EPYC).", "Together these used 6.5 vCPU-minutes."]}}